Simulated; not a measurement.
{"film": "Ru", "face": "Ru(0001)", "precursor": "Ru(EtCp)(dmpd)", "co_reactants": ["H2"], "abbreviations": {"dmpd": "2,4-dimethylpentadienyl, C7H11", "Hdmpd": "2,4-dimethyl-1,3-pentadiene, C7H12", "EtCpH": "1-ethylcyclopentadiene, C7H10", "EtCp": "ethylcyclopentadienyl, C7H9"}, "about": "A calculated cycle of thermal atomic layer deposition (ALD), in growth on one face of the film itself, so it says nothing of nucleation on another material. Its values are calculated, and use a measurement only where they say so. The precursor and the process may never have been tried, and volatility wasn't calculated. * marks an adsorbed species, (g) a gas and (s) a solid. Formulas show which atoms are joined, and no multiple bonds.", "caveat": "In rev-vdW-DF2's tests of this slab with Cl, CO and an adatom, a finer k-mesh than the energies' moved an energy of adsorption by up to 0.01 eV (0.5%), a wider cell (where the site was the same) by 0.01 eV (0.6%), and more held layers by 0.07 eV (3.3%), where the percentages are of those energies' mean size.", "series": ["Thermal ALD on Ru(0001) with H2, in which the metal's precursor changes", "Thermal ALD on Ru(0001) from Ru(EtCp)(dmpd), in which the co-reactant changes", "Thermal ALD from Ru(EtCp)(dmpd) and H2, in which the film or its face changes"], "conditions": "Ru(EtCp)(dmpd) at 10 Pa for 2 s, then H2 at 100 Pa for 10 s, each followed by 5 s in vacuum.", "method": {"slab": "The slab was cut from the crystal at rev-vdW-DF2's lattice (a = 2.711, c = 4.276 Å), and is 6.4 Å thick, with its lowest 50% of atoms held.", "dft": "Plane-wave PAW DFT in our DFT code. Each adsorbed fragment and each step was calculated alone on a slab about 11 to 14 Å wide. Learned potentials proposed poses and paths, and rev-vdW-DF2 gave the structures and the adsorbates' harmonic vibrations. r²SCAN+rVV10, optB88-vdW and RPBE are single points on those. optB88-vdW is close kin to rev-vdW-DF2, so their agreement shows little. RPBE has no dispersion, and can leave a molecule unbound on those structures, which acts as a false barrier to its landing, so its kinetics means little for bulky precursors.", "network": "The steps were listed by rule: the loss of each ligand, the scissions of small fragments, chosen transfers of H and of ligands, and the ways to volatile products. A step outside that list may be faster. A metal complex or silane that any of our cycles doses is taken only in the pose in which it lands, even where a step makes it on the face. Some have a form that is lower by 0.2 to about 2 eV, so such a step can be far too slow. A larger ligand breaks down only by the one or two routes that a rough search with the learned potential PET-MAD found easiest, and takes H in one order. That choice matters: for one Ru precursor, adding other cycles' carbon fragments cut the growth 7 to 600 times, and the precursor's own deposition thousands of times.", "rates": "Harmonic transition-state theory, on the adsorbates' own modes less a saddle's lowest, with those under 50 cm⁻¹ raised to that, and ideal gases with their full entropy. There's no tunnelling, and equivalent paths count once. Diffusion and a molecule's landing in its adsorbed state are assumed to have no barrier. An atom joins or leaves a solid, with no barrier, as a bare adatom. On a flat face a lone one usually lies well above the solid, so the last ligand may leave more easily at a real step or island. A metal atom can also do so with one of the face's O, as at a kink, and in a further run with one halogen. Either can give etching, which may or may not be real. Where DFT's layers of a compound film's own elements, or of Al or Zn, gather into islands, atoms also pass straight between those and the solids, which can speed etching as well as growth, though a step's values are a lone adatom's. Other atoms first have to leave theirs.", "simulation": "Our own mean-field rate equations, with 15 sites a nm² and nothing fitted to measurements, ran from the clean face for up to 100 cycles. Residues can go on building up for thousands, so even a growth that isn't marked as still changing may later fall, or stop. By-products never return, one with a metal, Si or B but no C or H leaves no faster than its vapour pressure in that functional allows (where it isn't also a reactant, and the calculated solids and 100 Pa of O2 can make it up; RPBE's is often many powers of ten above the others', and can give false etching), and the face keeps its structure. In a cycle, residues stay on top and block the face, and a solid that their chemical potentials favour is only noted. The precursor was also run by itself, on the steps that all its cycles on this face share, and once more with its metal's carbides, nitrides, oxides and phosphides free to grow and one atomic layer of the film within reach. Any carbon of its own can also become graphite, with no barrier, in a third such run, and in no other. In those three its own O, and its N except on a nitride, are crowded as its other fragments are. No other solid has a surface of its own, so the model can miss the growth of an oxide that ends a real window. The cycles ended sooner only where they repeated exactly, or were very slow to integrate. Any others are marked as still changing if their deposit varied by over 5% plus 0.005 atoms a nm² in the last 30, unless they swing. A swing's mean can depend on the time steps. Bare foreign adatoms that are under 1e-20 a site name no solid, unless the face also holds islands of them, or bare carbon chains.", "crowding": "A fragment's binding weakens as in DFT's layers of it, or of one with the same two or more atoms other than H, and steeply beyond the densest, which a small cell can make too sharp for a large ligand. Any other, and NH3, is raised by the layer's spreading pressure times its van der Waals footprint, and if it's volatile by at most its binding. Any attraction in DFT's layers is left out, unless single atoms gather into islands. A gas with a calculated vapour pressure counts as volatile above 1e-4 Pa, a sharp switch that can itself start or stop the growth. Only this cycle's own layers lend their curves, so another cycle on this face may crowd the same fragment differently. A molecule that may lie on top of the layer takes almost no room, so one that evaporates slowly can pile up past a layer. A metal complex's saddle is raised as its reactants are, and any other by the mean of its two sides. There are no hydrogen bonds between unlike species, so NH3 and H2O are hindered too much. In 5678 of our rev-vdW-DF2 calculations of a fragment or a saddle in a layer of another, made after this rule was chosen, the mean rise was 0.52 eV, and 0.80 eV by this rule, whose mean error was 0.50 eV (77% of the rises' mean size). 40% of those layers were of O, CO, Cl or F, and 75% on pure metals. A full layer can jam, since a step's products need their whole size in it, which can give a false lack of growth. Growth can be very sensitive to those sizes: making one residue 7% smaller cut one cycle's a hundredfold, and giving fragments that differ only in H their own sizes, in place of one, moved some onsets by over 200 K, in several functionals alike. The model also assumes that H crowds only H, that bare metal atoms crowd only each other, that a co-reactant's own O, N, halogen, Si, B, Al or Zn species crowd only each other (but for O beside a halide or oxide precursor), and that all the rest crowd each other. In DFT's layers those groups do crowd each other. The assumption stands in for a real layer's defects and for reactions on top of it, so the groups' amounts can add up to more than a real face holds. One further run has a single group. Where a layer was calculated in two cells, and its lone fragment binds more strongly in the wider one than in the narrower, that gain is left out, as is any smaller repulsion."}, "checks_against_measurements": ["This model missed our pass mark against published processes (70% of each outcome right, and temperatures within 50 K, better than guessing their median and 75% in order). So did an earlier version, whose cases guided its changes. It ran at its own doses, on flat faces, and is fitted to no case, but wasn't built blind to any. Growth counted, self-limited or not, at any temperature that the paper tried, unless one foreign solid stayed favoured. The figures are rev-vdW-DF2's. Its new cases are too few for a pass. Of 6 processes that grew the metal, it grew it in 3, but all of those are just old cases with one more dose. In 6 that grew an oxide or a nitride, it grew no metal, but nothing else either. For 7 precursors, its temperatures of decomposition were a mean 219 K from the published ones (42% of the absolute temperature; +162 K with its sign), or 120 K (23%; +40 K) if their carbon can become graphite, against 85 K for guessing their median. Many of the published ones are only upper bounds, and one is disputed. On the old cases, which are no test of the changes, it grew the metal in 19 of the 24 that did (RPBE in 4, and rev-vdW-DF2 in 2 if every adsorbate crowds every other), and wrongly in 3 of the 11 that didn't. It was off by 78 K (16%; +58 K) in 18 lowest reported temperatures of growth, against 47 K for guessing, and by 267 K (50%; +255 K) in 8 of decomposition, or 126 K (24%; +37 K) with graphite, against 86 K. Temperatures outside 50 to 650 °C count as those ends, and without graphite 9 of the 15 precursors didn't decompose below 650 °C. Most of the processes that grew the metal burn the ligands of Ru, Rh or Ir, and none confirms the model's growth from a chloride, or of a silicide or an aluminide.", "Against the tabulated enthalpies of 26 whole reactions of 12 precursors (halides, carbonyls and RuO₄), for each molecule of precursor, the mean absolute error was 1.57 eV (47% of the mean size) in rev-vdW-DF2, 1.59 (47%) in r²SCAN+rVV10, 1.94 (57%) in optB88-vdW and 1.76 (52%) in RPBE. Every one was too far uphill in every method, so the methods' spread doesn't show this error. VASP repeated three of them in all but RPBE, and was a further 0.05 to 0.36 eV uphill (2% to 13% of the error). In rev-vdW-DF2, 93 differences between them of over 0.3 eV (5.1 on average) were 15% off, and 95% had the right sign. So rev-vdW-DF2 missed our pass mark (0.5 eV and 15%). For 3 that burn two precursors' ligands, the mean absolute error was 5.53 eV (8.9% of the mean size) in rev-vdW-DF2, 4.46 (7.1%) in r²SCAN+rVV10, 5.67 (9.1%) in optB88-vdW and 4.88 (7.8%) in RPBE. So rev-vdW-DF2 missed our pass mark (the same).", "Against 15 barriers of small molecules on Ru, Rh, Ir and NiAl, derived from measurements (three are those of functionals that match molecular beams, one of them RPBE), the mean absolute error was 0.41 eV (46% of the mean size) in rev-vdW-DF2, 0.50 (55%) in r²SCAN+rVV10, 0.35 (39%) in optB88-vdW and 0.16 (18%) in RPBE. On average rev-vdW-DF2 put the 7 from the gas 0.56 eV (77%) too low, the 5 splittings on the surface 0.29 eV (31%) too low and the 3 recombinations 0.28 eV (22%) too high. In rev-vdW-DF2, 29 differences between them of over 0.2 eV (0.87 on average) were 58% off, and 86% had the right sign. So rev-vdW-DF2 missed our pass mark (0.2 eV and 25%, with differences under 50% off and 85% right in sign). RPBE met it. Trends between faces are barely tested. No measured case had a halogen, a precursor or a large ligand, or was on Mo or a silicide.", "Against 9 binding energies of H, O and small molecules on Ru, Rh and Ir, derived from measurements, the mean absolute error was 0.33 eV (29% of the mean size) in rev-vdW-DF2, 0.49 (43%) in r²SCAN+rVV10, 0.33 (29%) in optB88-vdW and 0.29 (25%) in RPBE. In rev-vdW-DF2, all of them were too strong. RPBE's error is mostly that of NH₃ and two alkanes, which it binds too weakly or not at all. In rev-vdW-DF2, 7 differences between them of over 0.2 eV (0.61 on average) were 25% off, and 100% had the right sign. So rev-vdW-DF2 missed our pass mark (0.2 eV and 25%, with differences under 50% off and 85% right in sign). Trends between faces are barely tested. No measured case had a halogen, a precursor or a large ligand, or was on Mo or a compound."], "this_network": {"fragments": 78, "steps": {"with a saddle": 96, "with an estimated top": 3}, "layers": 8}, "how_steps_are_given": "Each functional's list is the reaction energy and the barrier (electronic, in eV), and log10 of the rate constant per second at 200, 300 and 400 °C. All are for the bare face, and count from reactants that lie apart, so crowding changes them. A rate is the constant times each reactant's coverage, and a landing's is for one site at its dose's pressure. The bonds and the prefactor are rev-vdW-DF2's, and the prefactor goes with the electronic barrier at 300 °C. The lists of fastest steps rank only scissions, chosen transfers and desorption, and not additions or most other reverse steps, which may be faster.", "cycle": {"simulation": "rev-vdW-DF2's at 425 °C", "outcome": "self-limited growth, with solid C favoured", "its last cycle's balance for each Ru atom, to two figures, without traces but with side reactions, which an endless supply of gas can make huge": "Ru(EtCp)(dmpd)(g) + 5.5 H2(g) → Ru(s) + 0.052 CH3CCH(g) + 2.4 C2H4(g) + 2.4 C2H2(g) + 4 CH4(g)", "route": "One closed route along that cycle's net flows, for one unit of Ru. Others run beside it, so its net reaction needn't be the balance.", "net": {"reaction": "Ru(EtCp)(dmpd)(g) + 22/3 H2(g) → Ru(s) + 16/3 C2H4(g) + 10/3 CH4(g)", "electronic energy, and free energy at 200, 300 and 400 °C with each gas at 1 bar, in eV": {"rev-vdW-DF2": [-1.57, -2.08, -2.36, -2.6], "r²SCAN+rVV10": [-1.84, -2.34, -2.62, -2.87], "optB88-vdW": [-1.74, -2.24, -2.52, -2.77], "RPBE": [-3.2, -3.71, -3.99, -4.23]}, "agreement": "The functionals agree on the sign at 300 °C, where they differ by up to 1.63 eV, or 57% of its mean size.", "by_other_methods": {"about": "Enthalpy at 298 K, partly from measurement. The gases and the solid's free atoms are in each method, in Gaussians, with rev-vdW-DF2's vibrations. The atoms condense by their elements' measured enthalpies of sublimation (CRC Handbook, 2000), and a compound forms from its elements in rev-vdW-DF2. It has no spin–orbit coupling, whose lowering of a heavy atom would put deposition further downhill. No rate or simulation uses it. Against the tabulated enthalpies of 12 reductions of gaseous halides and oxides by H₂, the mean absolute error was 0.46 eV (20% of the mean size) in ωB97M-V, 0.55 (23%) in ωB97M(2) and 0.35 (15%) in CCSD(T). So ωB97M-V missed our pass mark (0.5 eV and 15%). On the 26 reactions by which the slabs' methods were checked, the mean absolute error was 0.72 eV (21% of the mean size) in ωB97M-V, 0.85 (25%) in ωB97M(2) and 0.32 (9.4%) in CCSD(T). On the 3 that burn ligands, the mean absolute error was 1.68 eV (2.7% of the mean size) in ωB97M-V, 1.68 (2.7%) in ωB97M(2) and 0.32 (2.1%) in CCSD(T) (on the 1 that gave a value). No scored case had Rh or Ir.", "enthalpy_at_25_°C_eV": {"CCSD(T)": -1.06, "ωB97M-V": -1.56, "ωB97M(2)": -0.66}}}, "doses": [{"dose": "Ru(EtCp)(dmpd)", "sum": "Ru(EtCp)(dmpd)(g) + 10/3 CCHCHC* + CCHC* → Ru(s) + 13/3 CCHCHC(C)CHC* + 22/3 H2(g)", "steps": [{"step": "Ru(EtCp)(dmpd)(g) → Ru(EtCp)(dmpd)*", "rev-vdW-DF2": [-1.49, 0.0, 3.7, 3.6, 3.6], "r²SCAN+rVV10": [-1.93, 0.0, 3.7, 3.6, 3.6], "optB88-vdW": [-1.49, 0.0, 3.7, 3.6, 3.6], "RPBE": [0.62, 0.62, -7.1, -5.9, -5.0]}, {"step": "Ru(EtCp)(dmpd)* → Ru(CH3C(CH)CHC(CH2)CH3)(EtCp)* + H*", "rev-vdW-DF2": [-2.95, 0.38, 10.8, 11.2, 11.5], "r²SCAN+rVV10": [-3.11, 0.36, 11.1, 11.4, 11.6], "optB88-vdW": [-2.75, 0.55, 9.0, 9.7, 10.2], "RPBE": [-1.98, 1.07, 3.5, 5.1, 6.3], "bonds_at_the_saddle": "C–H 1.45 Å", "log10_prefactor": 14.5}, {"step": "Ru(CH3C(CH)CHC(CH2)CH3)(EtCp)* → Ru(EtCp)* + CH3C(CH)CHC(CH2)CH3*", "rev-vdW-DF2": [-0.31, 0.37, 9.3, 9.9, 10.4], "r²SCAN+rVV10": [-0.4, 0.34, 9.7, 10.2, 10.6], "optB88-vdW": [-0.29, 0.43, 8.7, 9.4, 9.9], "RPBE": [-0.49, 0.33, 9.8, 10.3, 10.7], "bonds_at_the_saddle": "Ru–C 2.72 Å", "log10_prefactor": 13.2}, {"step": "Ru(EtCp)* → Ru(cyclo[C(CHCH3)CHCHCHCH])* + H*", "rev-vdW-DF2": [-0.16, 0.72, 6.3, 7.3, 8.1], "r²SCAN+rVV10": [-0.23, 0.71, 6.4, 7.4, 8.2], "optB88-vdW": [0.09, 0.83, 5.1, 6.3, 7.2], "RPBE": [0.87, 1.09, 2.3, 4.0, 5.3], "bonds_at_the_saddle": "C–H 1.62 Å", "log10_prefactor": 13.6}, {"step": "Ru(cyclo[C(CHCH3)CHCHCHCH])* → Ru* + cyclo[C(CHCH3)CHCHCHCH]*", "rev-vdW-DF2": [-0.47, 0.45, 7.8, 8.7, 9.4], "r²SCAN+rVV10": [-0.49, 0.44, 8.0, 8.9, 9.5], "optB88-vdW": [-0.51, 0.43, 8.1, 8.9, 9.6], "RPBE": [-0.56, 0.45, 7.9, 8.8, 9.4], "bonds_at_the_saddle": "Ru–C 2.54 Å", "log10_prefactor": 12.7}, {"step": "CH3C(CH)CHC(CH2)CH3* → CH3C(C)CHC(CH2)CH3* + H*", "rev-vdW-DF2": [-0.42, 0.18, 12.1, 12.3, 12.5], "r²SCAN+rVV10": [-0.47, 0.18, 12.1, 12.4, 12.5], "optB88-vdW": [-0.4, 0.21, 11.8, 12.1, 12.3], "RPBE": [-0.41, 0.2, 11.9, 12.2, 12.4], "bonds_at_the_saddle": "C–H 1.56 Å", "log10_prefactor": 13.9}, {"step": "CH3C(C)CHC(CH2)CH3* → CH3C(C)CHC(CH)CH3* + H*", "rev-vdW-DF2": [-0.51, 0.31, 10.9, 11.3, 11.6], "r²SCAN+rVV10": [-0.6, 0.26, 11.5, 11.8, 12.0], "optB88-vdW": [-0.42, 0.4, 10.0, 10.6, 11.0], "RPBE": [-0.48, 0.34, 10.6, 11.1, 11.4], "bonds_at_the_saddle": "C–H 1.48 Å", "log10_prefactor": 14.0}, {"step": "CH3C(C)CHC(CH)CH3* → CH3C(C)CHC(C)CH3* + H*", "rev-vdW-DF2": [-0.4, 0.16, 12.3, 12.5, 12.6], "r²SCAN+rVV10": [-0.44, 0.16, 12.4, 12.6, 12.7], "optB88-vdW": [-0.39, 0.19, 12.1, 12.3, 12.5], "RPBE": [-0.4, 0.17, 12.2, 12.4, 12.6], "bonds_at_the_saddle": "C–H 1.56 Å", "log10_prefactor": 13.9}, {"step": "cyclo[C(CHCH3)CHCHCHCH]* → cyclo[C(CHCH2)CHCHCHCH]* + H*", "rev-vdW-DF2": [-0.41, 0.56, 8.0, 8.8, 9.4], "r²SCAN+rVV10": [-0.52, 0.54, 8.2, 9.0, 9.6], "optB88-vdW": [-0.26, 0.66, 6.9, 7.9, 8.7], "RPBE": [-0.18, 0.69, 6.5, 7.6, 8.4], "bonds_at_the_saddle": "C–H 1.38 Å", "log10_prefactor": 13.7}, {"step": "cyclo[C(CHCH2)CHCHCHCH]* → cyclo[C(CHCH)CHCHCHCH]* + H*", "rev-vdW-DF2": [-0.18, 0.42, 9.8, 10.3, 10.7], "r²SCAN+rVV10": [-0.22, 0.42, 9.8, 10.4, 10.8], "optB88-vdW": [-0.1, 0.49, 9.0, 9.7, 10.2], "RPBE": [-0.09, 0.5, 8.9, 9.6, 10.1], "bonds_at_the_saddle": "C–H 1.59 Å", "log10_prefactor": 14.0}, {"step": "CH3C(C)CHC(C)CH3* → CH3C(C)CH* + CH3CC*", "rev-vdW-DF2": [0.49, 1.47, -1.6, 1.1, 2.9], "r²SCAN+rVV10": [0.43, 1.51, -2.0, 0.7, 2.6], "optB88-vdW": [0.57, 1.55, -2.4, 0.4, 2.4], "RPBE": [0.4, 1.47, -1.5, 1.1, 2.9], "bonds_at_the_saddle": "C–C 2.09 Å", "log10_prefactor": 14.0}, {"step": "cyclo[C(CHCH)CHCHCHCH]* → cyclo[C(CHC)CHCHCHCH]* + H*", "rev-vdW-DF2": [-0.24, 0.36, 10.5, 11.0, 11.4], "r²SCAN+rVV10": [-0.29, 0.35, 10.5, 11.0, 11.4], "optB88-vdW": [-0.18, 0.4, 10.0, 10.6, 11.0], "RPBE": [-0.21, 0.38, 10.2, 10.8, 11.2], "bonds_at_the_saddle": "C–H 1.61 Å", "log10_prefactor": 14.1}, {"step": "cyclo[C(CHC)CHCHCHCH]* → CHCHCHC(CH)CHC*", "rev-vdW-DF2": [0.29, 0.95, 3.1, 4.8, 6.0], "r²SCAN+rVV10": [0.22, 1.0, 2.5, 4.3, 5.5], "optB88-vdW": [0.44, 1.01, 2.5, 4.2, 5.5], "RPBE": [0.43, 1.0, 2.5, 4.3, 5.5], "bonds_at_the_saddle": "C–C 1.99 Å", "log10_prefactor": 13.1}, {"step": "CHCHCHC(CH)CHC* → CCHCHC(CH)CHC* + H*", "rev-vdW-DF2": [-0.34, 0.25, 11.5, 11.8, 12.1], "r²SCAN+rVV10": [-0.38, 0.25, 11.5, 11.8, 12.1], "optB88-vdW": [-0.31, 0.27, 11.2, 11.6, 11.9], "RPBE": [-0.33, 0.25, 11.4, 11.8, 12.0], "bonds_at_the_saddle": "C–H 1.60 Å", "log10_prefactor": 14.0}, {"step": "CCHCHC(CH)CHC* → CCHCHC(C)CHC* + H*", "rev-vdW-DF2": [-0.23, 0.34, 10.6, 11.2, 11.6], "r²SCAN+rVV10": [-0.27, 0.39, 10.1, 10.7, 11.2], "optB88-vdW": [-0.18, 0.29, 11.2, 11.6, 12.0], "RPBE": [-0.19, 0.18, 12.4, 12.6, 12.8], "bonds_at_the_saddle": "C–H 1.61 Å", "log10_prefactor": 14.2}, {"step": "CH3C(C)CH* → CH3C(C)C* + H*", "rev-vdW-DF2": [0.07, 0.63, 7.6, 8.6, 9.3], "r²SCAN+rVV10": [0.05, 0.65, 7.5, 8.5, 9.2], "optB88-vdW": [0.16, 0.71, 6.8, 7.9, 8.7], "RPBE": [0.14, 0.7, 6.9, 8.0, 8.7], "bonds_at_the_saddle": "C–H 1.66 Å", "log10_prefactor": 14.2}, {"step": "CH3C(C)C* → CH3CC* + C*", "rev-vdW-DF2": [-0.26, 0.82, 5.0, 6.5, 7.6], "r²SCAN+rVV10": [-0.4, 0.82, 5.1, 6.6, 7.6], "optB88-vdW": [-0.23, 0.82, 5.0, 6.5, 7.6], "RPBE": [-0.21, 0.84, 4.9, 6.4, 7.5], "bonds_at_the_saddle": "C–C 2.05 Å", "log10_prefactor": 13.8}, {"step": "CH3CC* → CH3C* + C*", "times": "2", "rev-vdW-DF2": [-0.33, 0.95, 3.1, 4.8, 6.0], "r²SCAN+rVV10": [-0.43, 0.98, 2.9, 4.6, 5.9], "optB88-vdW": [-0.35, 0.95, 3.2, 4.9, 6.1], "RPBE": [-0.28, 0.96, 3.0, 4.7, 5.9], "bonds_at_the_saddle": "C–C 2.07 Å", "log10_prefactor": 13.2}, {"step": "CCHC* → CHC* + C*", "rev-vdW-DF2": [-0.33, 0.91, 4.3, 5.9, 7.1], "r²SCAN+rVV10": [-0.47, 0.86, 4.7, 6.3, 7.4], "optB88-vdW": [-0.3, 0.95, 3.9, 5.6, 6.8], "RPBE": [-0.27, 0.96, 3.7, 5.5, 6.7], "bonds_at_the_saddle": "C–C 1.90 Å", "log10_prefactor": 13.9}, {"step": "CH3C* → CH2C* + H*", "times": "2", "rev-vdW-DF2": [-0.1, 0.47, 8.3, 8.9, 9.4], "r²SCAN+rVV10": [-0.18, 0.42, 8.8, 9.3, 9.8], "optB88-vdW": [-0.01, 0.56, 7.3, 8.1, 8.7], "RPBE": [0.08, 0.64, 6.5, 7.5, 8.2], "bonds_at_the_saddle": "C–H 1.61 Å", "log10_prefactor": 13.1}, {"step": "CH2C* → CHC* + H*", "times": "2", "rev-vdW-DF2": [-0.1, 0.81, 6.2, 7.5, 8.4], "r²SCAN+rVV10": [-0.18, 0.77, 6.6, 7.8, 8.7], "optB88-vdW": [0.03, 0.94, 4.8, 6.3, 7.4], "RPBE": [0.05, 0.93, 4.9, 6.4, 7.4], "bonds_at_the_saddle": "C–H 1.48 Å", "log10_prefactor": 14.6}, {"step": "C* + H* → CH*", "times": "1/3", "rev-vdW-DF2": [-0.05, 0.79, 4.9, 6.4, 7.5], "r²SCAN+rVV10": [0.04, 0.86, 4.2, 5.8, 7.0], "optB88-vdW": [-0.11, 0.79, 5.0, 6.4, 7.5], "RPBE": [-0.12, 0.78, 5.1, 6.6, 7.6], "bonds_at_the_saddle": "C–H 1.62 Å", "log10_prefactor": 13.4}, {"step": "CH* + C* → CHC*", "times": "1/3", "rev-vdW-DF2": [0.3, 1.35, -1.4, 1.1, 2.9], "r²SCAN+rVV10": [0.41, 1.48, -2.8, 0.0, 1.9], "optB88-vdW": [0.32, 1.36, -1.5, 1.1, 2.8], "RPBE": [0.26, 1.31, -0.9, 1.5, 3.2], "bonds_at_the_saddle": "C–C 2.12 Å", "log10_prefactor": 13.0}, {"step": "CCHCHC* + CHC* → CCHCHCCHC*", "times": "10/3", "rev-vdW-DF2": [0.03, 1.13, 0.9, 3.0, 4.5], "r²SCAN+rVV10": [0.11, 1.23, -0.1, 2.2, 3.8], "optB88-vdW": [-0.01, 1.15, 0.8, 2.9, 4.4], "RPBE": [0.05, 1.18, 0.4, 2.6, 4.2], "bonds_at_the_saddle": "C–C 1.89 Å", "log10_prefactor": 13.0}, {"step": "CCHCHCCHC* + C* → CCHCHC(C)CHC*", "times": "10/3", "rev-vdW-DF2": [0.17, 1.16, 0.6, 2.7, 4.3], "r²SCAN+rVV10": [0.28, 1.32, -1.2, 1.3, 3.0], "optB88-vdW": [0.17, 1.07, 1.5, 3.5, 4.9], "RPBE": [0.19, 1.01, 2.1, 4.0, 5.3], "bonds_at_the_saddle": "C–C 2.16 Å", "log10_prefactor": 12.9}, {"step": "2 H* → H2*, with no saddle by assumption", "times": "22/3", "note": "Many starts of H2* fell apart as they relaxed on the learned potential PET-MAD, so the simulation lets it split and rejoin with no saddle, beside any path that has one. DFT didn't test that.", "reaction_energy_eV": {"rev-vdW-DF2": 0.71, "r²SCAN+rVV10": 0.77, "optB88-vdW": 0.67, "RPBE": 0.66}}, {"step": "H2* → H2(g)", "times": "22/3", "rev-vdW-DF2": [0.52, 0.52, 9.1, 9.9, 10.5], "r²SCAN+rVV10": [0.69, 0.69, 7.3, 8.5, 9.3], "optB88-vdW": [0.44, 0.44, 9.9, 10.6, 11.1], "RPBE": [0.28, 0.28, 11.6, 12.0, 12.3], "log10_prefactor": 14.5}, {"step": "Ru* → Ru(s)", "reaction_energy_eV": {"rev-vdW-DF2": -1.34, "r²SCAN+rVV10": -1.37, "optB88-vdW": -1.26, "RPBE": -1.24}}]}, {"dose": "H2", "sum": "13/3 CCHCHC(C)CHC* + 44/3 H2(g) → 10/3 CCHCHC* + 16/3 C2H4(g) + CCHC* + 10/3 CH4(g)", "steps": [{"step": "H2(g) → H2*", "times": "44/3", "rev-vdW-DF2": [-0.52, 0.0, 5.8, 5.7, 5.7], "r²SCAN+rVV10": [-0.69, 0.0, 5.8, 5.7, 5.7], "optB88-vdW": [-0.44, 0.0, 5.8, 5.7, 5.7], "RPBE": [-0.28, 0.0, 5.8, 5.7, 5.7]}, {"step": "H2* → 2 H*, with no saddle by assumption", "times": "44/3", "note": "Many starts of H2* fell apart as they relaxed on the learned potential PET-MAD, so the simulation lets it split and rejoin with no saddle, beside any path that has one. DFT didn't test that.", "reaction_energy_eV": {"rev-vdW-DF2": -0.71, "r²SCAN+rVV10": -0.77, "optB88-vdW": -0.67, "RPBE": -0.66}}, {"step": "CCHCHC(C)CHC* + H* → CCHCHC(CH)CHC*", "times": "13/3", "rev-vdW-DF2": [0.23, 0.57, 7.3, 8.4, 9.2], "r²SCAN+rVV10": [0.27, 0.66, 6.3, 7.6, 8.6], "optB88-vdW": [0.18, 0.47, 8.4, 9.3, 10.0], "RPBE": [0.19, 0.37, 9.4, 10.2, 10.7], "bonds_at_the_saddle": "C–H 1.61 Å", "log10_prefactor": 13.5}, {"step": "CCHCHC(CH)CHC* → CCHCHCCHC* + CH*", "times": "13/3", "rev-vdW-DF2": [-0.44, 0.61, 7.0, 8.1, 9.0], "r²SCAN+rVV10": [-0.51, 0.71, 5.9, 7.2, 8.2], "optB88-vdW": [-0.47, 0.52, 8.0, 8.9, 9.6], "RPBE": [-0.5, 0.42, 9.0, 9.8, 10.4], "bonds_at_the_saddle": "C–C 1.93 Å", "log10_prefactor": 13.5}, {"step": "CCHCHCCHC* → CCHCHC* + CHC*", "times": "13/3", "rev-vdW-DF2": [-0.03, 1.11, 2.3, 4.3, 5.7], "r²SCAN+rVV10": [-0.11, 1.12, 2.2, 4.2, 5.6], "optB88-vdW": [0.01, 1.16, 1.7, 3.8, 5.3], "RPBE": [-0.05, 1.13, 2.1, 4.1, 5.6], "bonds_at_the_saddle": "C–C 1.89 Å", "log10_prefactor": 14.0}, {"step": "CCHCHC* → CHCHC* + C*", "rev-vdW-DF2": [0.28, 1.3, -0.4, 1.9, 3.6], "r²SCAN+rVV10": [0.14, 1.3, -0.4, 2.0, 3.6], "optB88-vdW": [0.3, 1.33, -0.7, 1.7, 3.4], "RPBE": [0.34, 1.35, -1.0, 1.5, 3.2], "bonds_at_the_saddle": "C–C 2.00 Å", "log10_prefactor": 13.4}, {"step": "CHCHC* → CCHC* + H*", "rev-vdW-DF2": [0.09, 0.65, 7.6, 8.6, 9.3], "r²SCAN+rVV10": [0.06, 0.66, 7.5, 8.5, 9.2], "optB88-vdW": [0.17, 0.73, 6.7, 7.9, 8.7], "RPBE": [0.14, 0.7, 7.0, 8.1, 8.9], "bonds_at_the_saddle": "C–H 1.67 Å", "log10_prefactor": 14.3}, {"step": "CH* + H* → CH2*", "times": "10/3", "rev-vdW-DF2": [0.59, 0.66, 6.1, 7.4, 8.2], "r²SCAN+rVV10": [0.65, 0.71, 5.5, 6.9, 7.8], "optB88-vdW": [0.57, 0.66, 6.1, 7.4, 8.2], "RPBE": [0.55, 0.62, 6.5, 7.7, 8.5], "bonds_at_the_saddle": "C–H 1.50 Å", "log10_prefactor": 13.1}, {"step": "CH2* + H* → CH3*", "times": "10/3", "rev-vdW-DF2": [0.19, 0.63, 6.2, 7.4, 8.3], "r²SCAN+rVV10": [0.24, 0.67, 5.7, 7.0, 7.9], "optB88-vdW": [0.13, 0.62, 6.3, 7.5, 8.4], "RPBE": [0.12, 0.6, 6.5, 7.7, 8.5], "bonds_at_the_saddle": "C–H 1.59 Å", "log10_prefactor": 12.9}, {"step": "CH3* + H* → CH4*", "times": "10/3", "rev-vdW-DF2": [0.52, 1.16, 1.8, 4.1, 5.7], "r²SCAN+rVV10": [0.67, 1.28, 0.6, 3.1, 4.8], "optB88-vdW": [0.31, 1.06, 2.9, 5.0, 6.5], "RPBE": [-0.01, 0.96, 4.0, 5.9, 7.2], "bonds_at_the_saddle": "C–H 1.56 Å", "log10_prefactor": 14.3}, {"step": "CH4* → CH4(g)", "times": "10/3", "rev-vdW-DF2": [0.13, 0.13, 11.4, 11.4, 11.4], "r²SCAN+rVV10": [0.18, 0.18, 10.8, 10.9, 11.0], "optB88-vdW": [0.16, 0.16, 10.9, 11.1, 11.1], "RPBE": [-0.11, 0.0, 13.0, 13.1, 13.1], "log10_prefactor": 12.5}, {"step": "CH* + C* → CHC*", "values": "as above"}, {"step": "CHC* + H* → CH2C*", "times": "16/3", "rev-vdW-DF2": [0.1, 0.9, 3.8, 5.4, 6.6], "r²SCAN+rVV10": [0.18, 0.94, 3.3, 5.1, 6.3], "optB88-vdW": [-0.03, 0.91, 3.7, 5.4, 6.6], "RPBE": [-0.05, 0.89, 3.9, 5.6, 6.8], "bonds_at_the_saddle": "C–H 1.48 Å", "log10_prefactor": 13.4}, {"step": "CH2C* + H* → CH2CH*", "times": "16/3", "rev-vdW-DF2": [0.52, 0.62, 6.5, 7.7, 8.5], "r²SCAN+rVV10": [0.57, 0.66, 6.1, 7.3, 8.2], "optB88-vdW": [0.5, 0.62, 6.5, 7.7, 8.5], "RPBE": [0.49, 0.6, 6.7, 7.8, 8.6], "bonds_at_the_saddle": "C–H 1.52 Å", "log10_prefactor": 13.1}, {"step": "CH2CH* + H* → C2H4*", "times": "16/3", "rev-vdW-DF2": [0.31, 0.59, 6.7, 7.9, 8.7], "r²SCAN+rVV10": [0.35, 0.62, 6.4, 7.6, 8.4], "optB88-vdW": [0.27, 0.59, 6.7, 7.9, 8.7], "RPBE": [0.28, 0.58, 6.8, 8.0, 8.7], "bonds_at_the_saddle": "C–H 1.57 Å", "log10_prefactor": 13.1}, {"step": "C2H4* → C2H4(g)", "times": "16/3", "rev-vdW-DF2": [1.45, 1.45, 1.4, 4.1, 6.0], "r²SCAN+rVV10": [1.72, 1.72, -1.5, 1.7, 3.9], "optB88-vdW": [1.28, 1.28, 3.3, 5.6, 7.3], "RPBE": [0.53, 0.53, 11.2, 12.2, 12.9], "log10_prefactor": 16.9}]}]}, "competing_reactions": {"fastest_steps_of_each_reactant_and_ligand": {"Ru(EtCp)(dmpd)*": [{"step": "Ru(EtCp)(dmpd)* → Ru(CH3C(CH)CHC(CH2)CH3)(EtCp)* + H*", "values": "as above"}, {"step": "Ru(EtCp)(dmpd)* → Ru(cyclo[C(CHCH3)CHCHCHCH])(dmpd)* + H*", "rev-vdW-DF2": [-2.78, 0.31, 10.2, 10.6, 10.9], "r²SCAN+rVV10": [-3.01, 0.33, 9.9, 10.4, 10.7], "optB88-vdW": [-2.47, 0.43, 8.9, 9.5, 10.0], "RPBE": [-1.11, 0.55, 7.6, 8.4, 9.1], "bonds_at_the_saddle": "C–H 1.43 Å", "log10_prefactor": 13.3}, {"step": "Ru(EtCp)(dmpd)* → Ru(EtCp)* + dmpd*", "note": "Its top isn't a converged saddle, but is held where a learned potential's was.", "rev-vdW-DF2": [-2.82, 0.77, 5.0, 6.3, 7.2], "r²SCAN+rVV10": [-3.05, 0.83, 4.3, 5.8, 6.8], "optB88-vdW": [-2.63, 0.8, 4.6, 6.0, 7.0], "RPBE": [-2.04, 0.89, 3.7, 5.3, 6.3], "log10_prefactor": 13.1}, {"step": "Ru(EtCp)(dmpd)* → Ru(EtCp)(dmpd)(g)", "rev-vdW-DF2": [1.49, 1.49, 1.3, 4.0, 6.0], "r²SCAN+rVV10": [1.93, 1.93, -3.4, 0.2, 2.7], "optB88-vdW": [1.49, 1.49, 1.3, 4.0, 6.0], "RPBE": [-0.62, 0.0, 13.0, 13.1, 13.1], "log10_prefactor": 17.2}], "H2*": [{"step": "H2* → 2 H*", "rev-vdW-DF2": [-0.71, 0.04, 13.0, 13.1, 13.1], "r²SCAN+rVV10": [-0.77, 0.02, 13.0, 13.1, 13.1], "optB88-vdW": [-0.67, 0.05, 13.0, 13.1, 13.1], "RPBE": [-0.66, 0.04, 13.0, 13.1, 13.1], "bonds_at_the_saddle": "H–H 1.18 Å", "log10_prefactor": 13.4}, {"step": "H2* → H2(g)", "values": "as above"}], "dmpd*": [{"step": "dmpd* → CH3C(CH)CHC(CH2)CH3* + H*", "rev-vdW-DF2": [-0.44, 0.32, 10.8, 11.2, 11.5], "r²SCAN+rVV10": [-0.46, 0.3, 11.1, 11.5, 11.7], "optB88-vdW": [-0.41, 0.39, 10.1, 10.6, 11.0], "RPBE": [-0.43, 0.35, 10.5, 11.0, 11.3], "bonds_at_the_saddle": "C–H 1.56 Å", "log10_prefactor": 14.1}], "(EtCp)*": [{"step": "(EtCp)* → cyclo[C(CHCH3)CHCHCHCH]* + H*", "rev-vdW-DF2": [-0.63, 0.17, 12.1, 12.3, 12.4], "r²SCAN+rVV10": [-0.68, 0.17, 12.1, 12.2, 12.4], "optB88-vdW": [-0.57, 0.24, 11.4, 11.7, 11.9], "RPBE": [-0.48, 0.24, 11.3, 11.6, 11.8], "bonds_at_the_saddle": "C–H 1.46 Å", "log10_prefactor": 13.7}]}, "the_precursor_alone": {"about": "One dose and purge of the precursor on the clean face at 400 °C, in rev-vdW-DF2's simulation.", "gases_given_off_less_taken_up_per_nm2": {"H2(g)": 9.0, "Ru(EtCp)(dmpd)(g)": -1.3}, "left_on_each_nm2": {"CCHCHC*": 2.2, "CCHCHC(C)CHC*": 1.1, "CCHC*": 0.38, "CCHCHCCHC*": 0.095}, "one_of_its_routes": "Ru(EtCp)(dmpd)(g) → Ru(s) + CCHCHC(C)CHC* + CCHCHC* + CCHC* + 7 H2(g)", "steps": [{"step": "Ru(EtCp)(dmpd)(g) → Ru(EtCp)(dmpd)*", "values": "as above"}, {"step": "Ru(EtCp)(dmpd)* → Ru(CH3C(CH)CHC(CH2)CH3)(EtCp)* + H*", "values": "as above"}, {"step": "Ru(CH3C(CH)CHC(CH2)CH3)(EtCp)* → Ru(EtCp)* + CH3C(CH)CHC(CH2)CH3*", "values": "as above"}, {"step": "Ru(EtCp)* → Ru(cyclo[C(CHCH3)CHCHCHCH])* + H*", "values": "as above"}, {"step": "Ru(cyclo[C(CHCH3)CHCHCHCH])* → Ru* + cyclo[C(CHCH3)CHCHCHCH]*", "values": "as above"}, {"step": "CH3C(CH)CHC(CH2)CH3* → CH3C(C)CHC(CH2)CH3* + H*", "values": "as above"}, {"step": "CH3C(C)CHC(CH2)CH3* → CH3C(C)CHC(CH)CH3* + H*", "values": "as above"}, {"step": "CH3C(C)CHC(CH)CH3* → CH3C(C)CHC(C)CH3* + H*", "values": "as above"}, {"step": "cyclo[C(CHCH3)CHCHCHCH]* → cyclo[C(CHCH2)CHCHCHCH]* + H*", "values": "as above"}, {"step": "cyclo[C(CHCH2)CHCHCHCH]* → cyclo[C(CHCH)CHCHCHCH]* + H*", "values": "as above"}, {"step": "CH3C(C)CHC(C)CH3* → CH3C(C)CH* + CH3CC*", "values": "as above"}, {"step": "cyclo[C(CHCH)CHCHCHCH]* → cyclo[C(CHC)CHCHCHCH]* + H*", "values": "as above"}, {"step": "cyclo[C(CHC)CHCHCHCH]* → CHCHCHC(CH)CHC*", "values": "as above"}, {"step": "CHCHCHC(CH)CHC* → CCHCHC(CH)CHC* + H*", "values": "as above"}, {"step": "CCHCHC(CH)CHC* → CCHCHC(C)CHC* + H*", "values": "as above"}, {"step": "CH3C(C)CH* → CH3C(C)C* + H*", "values": "as above"}, {"step": "CH3C(C)C* → CH3CC* + C*", "values": "as above"}, {"step": "CH3CC* → CH3C* + C*", "times": "2", "values": "as above"}, {"step": "CH3C* → CH2C* + H*", "times": "2", "values": "as above"}, {"step": "CH2C* → CHC* + H*", "times": "2", "values": "as above"}, {"step": "CHC* + C* → CCHC*", "times": "2", "rev-vdW-DF2": [0.33, 1.23, 0.0, 2.3, 3.9], "r²SCAN+rVV10": [0.47, 1.34, -1.1, 1.4, 3.1], "optB88-vdW": [0.3, 1.25, -0.1, 2.2, 3.8], "RPBE": [0.27, 1.23, 0.1, 2.3, 3.9], "bonds_at_the_saddle": "C–C 1.90 Å", "log10_prefactor": 13.1}, {"step": "CCHC* + H* → CHCHC*", "rev-vdW-DF2": [-0.09, 0.56, 7.3, 8.3, 9.1], "r²SCAN+rVV10": [-0.06, 0.6, 6.9, 8.0, 8.8], "optB88-vdW": [-0.17, 0.56, 7.3, 8.4, 9.1], "RPBE": [-0.14, 0.56, 7.3, 8.4, 9.1], "bonds_at_the_saddle": "C–H 1.67 Å", "log10_prefactor": 13.3}, {"step": "CHCHC* + C* → CCHCHC*", "rev-vdW-DF2": [-0.28, 1.02, 2.0, 3.9, 5.3], "r²SCAN+rVV10": [-0.14, 1.16, 0.5, 2.7, 4.2], "optB88-vdW": [-0.3, 1.04, 1.8, 3.8, 5.1], "RPBE": [-0.34, 1.01, 2.1, 4.0, 5.4], "bonds_at_the_saddle": "C–C 2.00 Å", "log10_prefactor": 12.9}, {"step": "2 H* → H2*, with no saddle by assumption", "times": "7", "values": "as above"}, {"step": "H2* → H2(g)", "times": "7", "values": "as above"}, {"step": "Ru* → Ru(s)", "values": "as above"}]}, "by_thermodynamics": {"about": "Each reactant's most favourable overall reaction by itself or with the film, whatever its rate, among the calculated solids and this network's gases, by rev-vdW-DF2's free energy at 300 °C.", "Ru(EtCp)(dmpd)": {"reaction": "Ru(EtCp)(dmpd)(g) → Ru(s) + 9 C(s) + 5 CH4(g)", "electronic energy, and free energy at 200, 300 and 400 °C with each gas at 1 bar, in eV": {"rev-vdW-DF2": [-5.27, -7.92, -8.41, -8.88], "r²SCAN+rVV10": [-5.35, -8.01, -8.5, -8.97], "optB88-vdW": [-5.42, -8.07, -8.56, -9.03], "RPBE": [-4.61, -7.27, -7.76, -8.23]}, "agreement": "The functionals agree on the sign at 300 °C, where they differ by up to 0.80 eV, or 10% of its mean size."}, "H2": "none"}, "decomposition_in_the_gas": {"method": "Single points in Gaussian bases in our DFT code, on PBE0-D3(BJ) structures, for the single steps that a search with the learned potential OrbMol-v2 found likeliest. Saddles have transition-state theory's rates, and bonds that break without one a ceiling, from rejoining at every collision. The rates are for 10 Pa of the vapour in 100 Pa of N2, and are forward ones alone, so less is lost where the products rejoin. Surfaces, chains and routes of several steps aren't counted, and can be far faster. Against 5 measured rates of silanes' and aluminium alkyls' eliminations at high pressure, the rates were off by a mean factor of 18.1 in ωB97M-V, 19.8 in PBE0-D3(BJ) and 86.0 in r²SCAN-D4. As free-energy barriers, in ωB97M-V, 8 differences between them of over 0.2 eV (0.68 on average) were 29% off, and 100% had the right sign. So ωB97M-V missed our pass mark (tenfold, with differences under 50% off and 85% right in sign). No transition metal's rate was checked, nor the slowing at low pressure. These rates aren't in the simulation.", "Ru(EtCp)(dmpd)": {"fastest_at_400_°C": "Ru(EtCp)(dmpd) → Ru(cyclo[C(CH2)CHCHCHCH])(dmpd) + CH3", "log10 of a ceiling on the calculated channels' forward rate per second at 200, 300 and 400 °C": {"ωB97M-V": [-18.6, -11.9, -7.2], "PBE0-D3(BJ)": [-16.9, -10.5, -6.0], "r²SCAN-D4": [-13.4, -7.6, -3.6], "ωB97M(2)": [-18.8, -12.1, -7.4]}}, "H2": {"fastest_at_400_°C": "H2 → 2 H", "log10 of a ceiling on the calculated channels' forward rate per second at 200, 300 and 400 °C": {"ωB97M-V": [-39.8, -31.6, -25.8], "PBE0-D3(BJ)": [-38.0, -30.1, -24.5], "r²SCAN-D4": [-39.4, -31.3, -25.6], "ωB97M(2)": [-39.8, -31.6, -25.8], "CCSD(T)": [-40.2, -31.9, -26.1]}}}}, "simulated_growth": {"about": "Simulated every 25 °C. Growth is the metal's atoms a nm² in the last cycle, and counts from 0.15. It's unlimited, as in chemical vapour deposition, if it's over 30 or if a dose of the precursor by itself still deposits over a quarter as much after 200 to 1,900 s of it, on the shared steps, which lack any traps or routes that this cycle's add. That deposit may then still be changing, by tenfold or more. What one reactant deposits otherwise is named at about that share, and etching is a net loss of the metal. Such rates assume an endless supply of gas. Self-limited growth needn't be saturated, since the cycle may clear the residues that stop a reactant by itself. A window is where growth is self-limited, the metal's share of the deposit is within 9 at.% of the film's, the precursor doesn't go on depositing with its residues, and no foreign solid is named. One is named only if it's favoured at the end of every dose (in unlimited growth, of the precursor's), among the elements and the incomplete set of compounds, nearly all binary, that were calculated. The face also has to hold over one atom a nm² of each of its foreign elements, even if only in whole ligands, so a solid may be favoured within a window too. Of several, the one that gains most for each of its atoms is named, though another may be more stable. All four functionals put every checked deposition from a halide, a carbonyl or RuO4 too far uphill, by about half of its enthalpy's mean size, so a lack of growth, or etching, may be false even where they agree.", "doubt": "The precursor's carbon has no sink in the model's main runs, so any that stays shuts the face, and limits the growth by assumption. A lack of deposition by the precursor alone, or a window's upper end, is therefore no sign that it's stable. In the other limit, if its carbon can also become graphite with no barrier, which may be too easy, the precursor alone first goes on depositing at 250 °C in rev-vdW-DF2. Only bare C atoms and chains become graphite, so any other fragments can jam the face, and delay that by over 100 K.", "rev-vdW-DF2": {"outcomes": {"50 to 400 °C": "no growth of Ru, with solid C favoured", "425 to 650 °C": "self-limited growth, with solid C favoured"}, "°C": [100, 150, 200, 250, 300, 350, 400], "Ru in a cycle": [0, 0, 0, 0, 0.011, 0.064, 0.13], "Ru from the precursor alone, with no sink for its carbon": [0, 0, 0, 0, 0, 0, 0], "Ru from the precursor alone, if its residues can form solids, and its carbon graphite, with no barrier": [0, 0, 0, 1.5, 3.6, 25, 530], "C left in broken ligands by its first dose": [20, 20, 20, 19, 19, 19, 19], "at_400_°C_where_the_cycles_give_no_growth": {"left_on_each_nm2": {"CCHCHC*": 2.8, "CCHC*": 0.81, "CCHCHC(C)CHC*": 0.36, "C*": 0.19}, "most_limiting_step": "CH3* + H* → CH4*, in the dose and purge of H2. Its barrier on the bare face is 1.16 eV. Made ten times faster both ways, it raises the growth a few cycles later from 0.13 to 0.81, the most of 26 tried that pile up no residue. Over the last 20 of 200 more cycles the mean growth is 0.81 with that haste, and 0.13 without."}}, "r²SCAN+rVV10": {"outcomes": {"50 to 275 °C": "no growth of Ru, with solid C favoured", "300 to 650 °C": "self-limited growth, with solid C favoured"}, "°C": [100, 150, 200, 250, 300, 350, 400], "Ru in a cycle": [0, 0, 0, 0, 0.49, 0.48, 0.69], "Ru from the precursor alone, with no sink for its carbon": [0, 0, 0, 0, 0, 0, 0], "Ru from the precursor alone, if its residues can form solids, and its carbon graphite, with no barrier": [0, 0, 0, 0, 1.6, 4.0, 42], "still_changing_in_the_last_cycle": "175 °C", "C left in broken ligands by its first dose": [21, 20, 20, 20, 19, 19, 19], "at_275_°C_where_the_cycles_give_no_growth": {"left_on_each_nm2": {"CCHCHC*": 4.0, "C*": 0.19, "CCHC*": 0.073}, "most_limiting_step": "CH3* + H* → CH4*, in the dose and purge of H2. Its barrier on the bare face is 1.28 eV. Made ten times faster both ways, it raises the growth a few cycles later from 0.058 to 1.3, the most of 30 tried that pile up no residue. Over the last 20 of 200 more cycles the mean growth is 1.3 with that haste, and 0.058 without."}}, "optB88-vdW": {"outcomes": {"50 to 375 °C": "no growth of Ru, with solid C favoured", "400 to 650 °C": "self-limited growth, with solid C favoured"}, "°C": [100, 150, 200, 250, 300, 350, 400], "Ru in a cycle": [0, 0, 0, 0, 0.027, 0.092, 0.17], "Ru from the precursor alone, with no sink for its carbon": [0, 0, 0, 0, 0, 0, 0], "Ru from the precursor alone, if its residues can form solids, and its carbon graphite, with no barrier": [0, 0, 0, 1.2, 3.9, 30, 380], "C left in broken ligands by its first dose": [18, 18, 18, 18, 18, 18, 18], "at_375_°C_where_the_cycles_give_no_growth": {"left_on_each_nm2": {"CCHCHC*": 2.8, "C*": 0.48, "CCHC*": 0.44, "CCHCHC(C)CHC*": 0.37}, "most_limiting_step": "CH3* + H* → CH4*, in the dose and purge of H2. Its barrier on the bare face is 1.06 eV. Made ten times faster both ways, it raises the growth a few cycles later from 0.14 to 0.82, the most of 26 tried that pile up no residue. Over the last 20 of 200 more cycles the mean growth is 0.82 with that haste, and 0.14 without."}}, "RPBE": {"outcomes": {"50 to 650 °C": "no growth of Ru"}, "°C": [100, 150, 200, 250, 300, 350, 400], "Ru in a cycle": [0, 0, 0, 0, 0, 0, 0], "Ru from the precursor alone, with no sink for its carbon": [0, 0, 0, 0, 0, 0, 0], "Ru from the precursor alone, if its residues can form solids, and its carbon graphite, with no barrier": [0, 0, 0, 0, 0, 0, 0], "C left in broken ligands by its first dose": [0, 0, 0, 0, 0, 0, 0], "at_400_°C_where_the_cycles_give_no_growth": {"left_on_each_nm2": {}, "most_limiting_step": "Ru(EtCp)(dmpd)* → Ru(cyclo[C(CHCH3)CHCHCHCH])(dmpd)* + H*, in the dose and purge of Ru(EtCp)(dmpd). Its barrier on the bare face is 0.55 eV. Made ten times faster both ways, it raises the growth a few cycles later from 2.3e-08 to 2.2e-07, the most of 33 tried that pile up no residue. Over the last 20 of 200 more cycles the mean growth is 2.2e-07 with that haste, and 2.3e-08 without."}}, "rev-vdW-DF2, if every adsorbate crowds every other": {"50 to 500 °C": "no growth of Ru, with solid C favoured", "525 to 650 °C": "self-limited growth, with solid C favoured"}}, "one_simulated_cycle": {"about": "Cycle 3 of rev-vdW-DF2's simulation at 425 °C, on each nm². Only the largest amounts are given.", "doses": [{"dose": "Ru(EtCp)(dmpd)", "gases_given_off_less_taken_up": {"H2(g)": 1.2, "Ru(EtCp)(dmpd)(g)": -0.19}, "left_after_its_purge": {"CCHCHC*": 1.7, "CCHCHC(C)CHC*": 1.5, "CCHC*": 0.47, "CCHCHCCHC*": 0.075}}, {"dose": "H2", "gases_given_off_less_taken_up": {"H2(g)": -2.3, "CH4(g)": 0.77, "C2H4(g)": 0.47, "C2H2(g)": 0.46, "CH3CCH(g)": 0.0099}, "left_after_its_purge": {"CCHCHC*": 2.3, "CCHC*": 1.1, "CCHCHC(C)CHC*": 0.4, "C*": 0.36, "CCHCHCCHC*": 0.067, "C2*": 0.053}}]}, "simulated_window_up_to_400_°C": {"rev-vdW-DF2": "none", "r²SCAN+rVV10": "none", "optB88-vdW": "none", "RPBE": "none", "agreement": "No functional has one.", "rev-vdW-DF2, if every adsorbate crowds every other": "none", "self-limited growth, without the window's other conditions": {"rev-vdW-DF2": "none", "r²SCAN+rVV10": "300 to 400 °C", "optB88-vdW": "400 °C", "RPBE": "none"}}}